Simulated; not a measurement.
{"formula": "Mn4FeGa", "space_group": "C2/m", "property": "magnetic moments under pressure", "method": {"name": "r²SCAN, from cells of slightly less and more volume with the shape and atoms relaxed, at 0 K", "program": "dft", "known_error": "In our tests of r²SCAN on three strongly magnetic metals, the net moment's fall with pressure was within 12% of the measured one in two of them, but three times too small in YFe₂, and in 29 crystals whose d ln m/d ln V was 1 or more, another meta-GGA found no magnetic order in half, and typically differed by a factor of two in the rest."}, "notes": ["r²SCAN can give V, Cr or Mn moments that are too large, or that the real metal lacks, and may then make it far too soft. In one test, on ten metals in which a third or more of the atoms were of those elements and had at least 1 μB, three bulk moduli were 24 to 43% below the measured ones, and the rest within 18%.", "The remaining notes are on the crystal's structure and ground state.", "r²SCAN puts the magnetic metals Cr, Fe and Co too low in energy beside many of their compounds, so one that has been made can seem unstable, most of all where that element is among its competing phases.", "r²SCAN can give a metal moments that are too large, or that the real one lacks, and can choose the wrong order.", "r²SCAN's large moments on Mn made several metals' volumes over 5% too large in our tests."], "caution": "The crystal's structure or ground state is in some doubt; see the notes after the results.", "values": {"log_moment_slope_with_log_volume": 0.8, "hydrostatic_bulk_modulus_GPa": 98.9}, "structure": {"cell": {"a": 9.092, "b": 3.158, "c": 5.88, "beta": 108.75}, "sites": [["Mn", "4i", 0.3341, 0, 0.1586], ["Mn", "4i", 0.3351, 0, 0.6772], ["Fe", "2a", 0, 0, 0], ["Ga", "2c", 0, 0, 0.5]], "relaxed_in": "r²SCAN", "starting_structure": "a calculated one from the Alexandria database"}, "ground_state": {"method": "r²SCAN", "program": "dft", "energy_above_hull_meV_per_atom": 4, "magnetic_order": "antiferromagnetic"}, "notes_on_the_results": {"notes": ["With 2% less and more volume (steps of 0.02 in ln V), and the shape and atoms relaxed, in the same magnetic order, the pressure changes by +2.08 and −1.88 GPa, which is a bulk modulus of 98.9 GPa. Each 1% of volume changes a by 0.33%, b by 0.36% and c by 0.31%, and the angles too.", "The integral of the spin density's size, which is 2.81 μB per atom, changes by −1.61% when squeezed and by +1.57% when stretched, so d ln m/d ln V is 0.80.", "The remaining notes are on the crystal's structure and ground state.", "The crystal's relaxation moved far from the starting structure."]}, "run_times": {"this_property": ["r²SCAN relaxation in a fixed cell, 7 runs (12 atoms, 540 k-points, spin-polarised): from 75 s (1 step) to 2.7 min (3 steps) on 16 vCPUs (AMD EPYC), summing to 13 min."]}}